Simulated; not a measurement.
{"formula": "CaTaO2N", "space_group": "Pmc2_1", "property": "the gap, split-off energies, and Rashba and valley splittings of an insulator", "method": {"name": "a study of the band edges with spin–orbit coupling, starting from the crystal as relaxed in r²SCAN", "program": "dft", "settings": {"functional": "r2SCAN"}, "run_in": "r²SCAN with spin–orbit coupling", "as_run": ["The DFT code calculated the crystal again in r²SCAN with spin–orbit coupling, self-consistently and with no atom moved."], "in_general": "The DFT code finds the band edges self-consistently with spin–orbit coupling, on the ground state's structure. A Rashba or other linear coefficient is half the slope at which the spins' branches part, from where time reversal joins them. In r²SCAN, split-off energies lie typically 5% under the measurements in Carrier and Wei (arXiv:cond-mat/0403409). One giant Rashba splitting matches Sakano's photoemission (arXiv:1205.3005). The gaps are too narrow. The DFT code gives the levels and spins. Our own scripts take their differences and slopes, and take the crystal field out of a split-off energy by Hopfield's model.", "caveats": ["The real crystal has O and N mixed. This is an ordered model of it."]}, "notes": ["The DFT code calculated the crystal again in r²SCAN with spin–orbit coupling, self-consistently and with no atom moved."], "structure": {"cell": {"a": 7.788, "b": 5.559, "c": 5.667}, "sites": [["Ca", "2a", 0, 0.2352, 0], ["Ca", "2b", 0.5, 0.2565, 0.0825], ["Ta", "4c", 0.2543, 0.2645, 0.5469], ["O", "2a", 0, 0.329, 0.5475], ["O", "2b", 0.5, 0.1531, 0.5026], ["O", "4c", 0.2034, 0.0378, 0.2348], ["N", "4c", 0.2953, 0.4643, 0.8154]], "relaxed_in": "r²SCAN", "starting_structure": "a calculated one from the Materials Project"}, "values": {"band_gap_with_spin–orbit_coupling_in_r²SCAN_in_eV": 1.96, "split-off_energy_of_the_valence_edge_in_r²SCAN_in_eV": null, "spin_splitting_at_the_valence_edge_in_r²SCAN_in_meV": 4, "linear_coefficient_of_the_valence_edge's_spin_splitting_in_r²SCAN_in_eV_Å": 0.02, "share_of_Rashba's_pattern_in_the_valence_edge's_spins_in_r²SCAN_in_%": 0, "share_of_the_valence_edge's_spins_on_one_axis_in_r²SCAN_in_%": null, "overall_share_of_the_valence_edge's_spins_on_one_axis_in_r²SCAN_in_%": null, "split-off_energy_of_the_conduction_edge_in_r²SCAN_in_eV": null, "spin_splitting_at_the_conduction_edge_in_r²SCAN_in_meV": 13, "linear_coefficient_of_the_conduction_edge's_spin_splitting_in_r²SCAN_in_eV_Å": 0.2, "share_of_Rashba's_pattern_in_the_conduction_edge's_spins_in_r²SCAN_in_%": 74, "share_of_the_conduction_edge's_spins_on_one_axis_in_r²SCAN_in_%": 94, "overall_share_of_the_conduction_edge's_spins_on_one_axis_in_r²SCAN_in_%": 94, "valley_splitting_of_the_valence_edge_in_r²SCAN_in_meV": 0}, "notes_on_the_results": {"notes": ["Band gap with the coupling: 1.96 eV, indirect, from a point near k = (0.5, 0.08, 0) to a point near k = (0.04, 0, 0), against 2.01 eV without it. At the conduction edge's k-point the direct gap is only 53 meV wider. Here k is in the reciprocal axes of the conventional cell.", "Without the coupling, the conduction edge at Γ has three levels within 262 meV. With it, the second pair of levels there lies 153 meV higher than the first, and the third 380 meV higher. The closest fit to one threefold level has a split-off energy of 246 meV, with the reverse of the coupling's sign in p orbitals. That doesn't count as a value, since without the coupling another level lies 421 meV higher, and the coupling here may be strong enough to mingle the two.", "Without the coupling, the valence edge isn't a threefold level that lies clear of the other bands, so it gets no split-off energy.", "Spins at the valence edge: the band's two branches lie 3.8 meV apart. The edge lies 0.094 Å⁻¹ from the zone-boundary point k = (0.5, 0, 0), where time reversal makes them meet, and 1.6 meV higher than the band there. Near that point they have no splitting that is linear in k, or one with a coefficient under 0.05 eV Å. The fit gives about 0.020, which is too small for this tool to resolve.", "Spins at the conduction edge: the band's two branches lie 13 meV apart. The edge lies 0.034 Å⁻¹ from Γ, where time reversal makes them meet, and 1.9 meV lower than the band there. Near Γ they part by 2αk, with a linear coefficient α of 0.20 eV Å along [1 0 0] and next to nothing across it. The spins keep mostly to one axis, along [0 1 0]. Their component along it makes up 94% of their squared length, with each direction of k weighted by its splitting squared. Rashba's pattern makes up 74% of the spins' squared length, with the same weights."]}, "run_times": {"this_calculation": ["r²SCAN+SOC single point with band energies (20 atoms, 36 k-points, with a search for the band edges over many further k-points): 89 s on 16 vCPUs (AMD EPYC)."]}}